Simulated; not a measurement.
{"formula": "KNaFe2Cl8", "space_group": "C2/m", "property": "magnetic ordering temperature, exchange couplings and magnons", "method": {"name": "r²SCAN+U+rVV10 (U = 2.5 eV on Fe) fit to collinear orders' energies, with a classical Monte Carlo", "program": "The DFT code and UppASD 6.0.2", "known_error": "On oxides and fluorides with a U it was mostly too low, and came within a quarter of the measured ordering temperature for 7 of 9 in our first test but only 1 of 11 in a second, where it gave 0.1 to 2 times the measured one, and it was far too high for a ferromagnetic iodide."}, "notes": ["These values belong to the calculated collinear order, which may well not be the real one, and another order would have others.", "The couplings are from the energies of collinear orders, with the relaxed crystal held. 19 runs were made, in cells of up to 24 atoms. The k-meshes have 15 to 30 points.", "The model leaves out anisotropy, which can hold a collinear order against a small gain.", "The Curie–Weiss temperature is much rougher than an ordering temperature, and can have the wrong sign where couplings compete.", "A coupling's neighbours are the number of such pairs that an atom of its first site has, on average.", "With the same couplings, quantum spins S would have mean-field and Curie–Weiss temperatures (S + 1)/S times as large as these classical ones.", "With a U the couplings and magnons may still be too strong. Classical spins order too low, which can hide that in the temperature.", "The remaining notes are on the crystal's structure and ground state.", "In our tests on five chlorides and bromides, the gap in r²SCAN with a U was up to 1.5 eV too narrow.", "r²SCAN+U+rVV10 can choose the wrong magnetic order, or give one to a crystal that really has none."], "caution": "Some of these results are doubtful; see the notes after them.", "structure": {"cell": {"a": 10.184, "b": 7.331, "c": 9.183, "beta": 96.62}, "sites": [["K", "2a", 0, 0, 0], ["Na", "2c", 0, 0, 0.5], ["Fe", "4i", 0.4003, 0, 0.7275], ["Cl", "4i", 0.2692, 0, 0.5205], ["Cl", "4i", 0.3068, 0, 0.9319], ["Cl", "8j", -0.027, 0.2523, 0.271]], "relaxed_in": "r²SCAN+U+rVV10 (U = 2.5 eV on Fe)", "starting_structure": "a calculated one from the Alexandria database"}, "values": {"neel_temperature_K": null, "mean_field_temperature_K": null, "curie_weiss_temperature_K": -6.5, "model_keeps_the_order": false, "magnon_bandwidth_meV": null, "mean_spins_with_what_they_induce_μB": {"Fe": 5.0}, "chief_couplings": [{"pair": "Fe–Fe", "distance_Å": 4.85, "neighbours": 1, "spins": "opposed", "J_meV": -0.44}, {"pair": "Fe–Fe", "distance_Å": 5.18, "neighbours": 1, "spins": "parallel", "J_meV": 0.22}, {"pair": "Fe–Fe", "distance_Å": 6.11, "neighbours": 2, "spins": "half opposed", "J_meV": -0.1}, {"pair": "Fe–Fe", "distance_Å": 6.27, "neighbours": 4, "spins": "half opposed", "J_meV": 0.16}, {"pair": "Fe–Fe", "distance_Å": 7.17, "neighbours": 2, "spins": "half opposed", "J_meV": -0.1}, {"pair": "Fe–Fe", "distance_Å": 7.33, "neighbours": 2, "spins": "opposed", "J_meV": -0.81}, {"pair": "Fe–Fe", "distance_Å": 8.72, "neighbours": 1, "spins": "parallel", "J_meV": -0.03}, {"pair": "Fe–Fe", "distance_Å": 8.98, "neighbours": 2, "spins": "opposed", "J_meV": -0.03}]}, "ground_state": {"method": "r²SCAN+U+rVV10", "program": "dft", "energy_above_hull_meV_per_atom": 25, "magnetic_order": "antiferromagnetic"}, "notes_on_the_results": {"notes": ["They are fitted to E = −Σ J e·e over pairs of unit vectors, so a positive J favours parallel spins. There are 9 couplings, out to 9.2 Å, which take in those of longer bonds. Of the couplings, 1 is too small to tell from none, and taken as none. The fit has no separate term for 2 bonds within that reach, the shortest at 8.79 Å, so their couplings are either missing or taken in by others. The fit misses the energies by 0.01 meV per spin, where those energies span 2.6 meV per spin.", "All of one atom's couplings add up to: Fe +2.30 meV. In such a sum each counts as positive where it favours this order. In the model, parallel spins lie 2.0 meV per spin above this order, with the structure held.", "Cooled in UppASD, the model ends in a spiral or canted state, 0.04 meV per spin below this order. That gain is 3.3% of the cooled state's energy. In that state the Fe–Fe pairs at 6.27 Å that are opposed in this order have a mean cosine of 0.00, and the Fe–Fe pairs at 6.27 Å that are parallel in this order have a mean cosine of +0.12.", "In a classical Monte Carlo (UppASD) the cooled state orders at 4.6 K, against 9.1 K in mean field. Since that state isn't the collinear order that was calculated, neither of its temperatures is given as a value."]}, "run_times": {"this_property": ["r²SCAN+U+rVV10 single point, 17 runs (24 atoms, spin-polarised): from 5 s (15 k-points) to 21 s (16 k-points) on 16 vCPUs, summing to 3.0 min.", "r²SCAN+U+rVV10 single point, 2 runs (12 atoms, 30 k-points, spin-polarised): 12 to 16 s each on 4 vCPUs (AMD EPYC).", "UppASD, classical Heisenberg Monte Carlo temperature scan with the model's ground state (4 spins and 30 couplings per cell, supercells of some thousands of spins): 59 s on 16 vCPUs (AMD EPYC).", "Together these used 66 vCPU-minutes."]}}